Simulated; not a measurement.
{"material": "Os(0001) on CaF₂(111) (fluorite structure)", "family": "metal films on oxides and halides", "design": {"metal": "Os(0001)", "substrate": "CaF2(111)"}, "interface": "Os(0001) on CaF₂(111) (fluorite structure)", "metal_structure": "hcp", "model": "A clean film on a clean face, at 0 K. It is strained to a common cell with at least six of its atoms to a layer, and never to a smaller one or a multiple of that, even where the two lattices match, so it usually meets the face at many different sites. The work of adhesion is the work to part them, or twice the metal's surface energy if that is less. The contact angle follows from it by the Young–Dupré equation.", "method": "r²SCAN+rVV10 with PAW at 450 eV, in the DFT code. The learned potential PET-MAD searched for the face's reconstruction and the film's placing, and DFT relaxed the lowest that it found, with the ceramic's lower half held and the film's outer layers rigid. There is no dipole correction. Each material's crystal and surface energy, and an insulator's band edges, were calculated once beforehand, and aren't among this design's timed runs.", "check_against_measurements": {"summary": "The work of adhesion was compared with published wetting, mostly read at second hand (Harding 1970, Ogino 1973, Li 1992, Gladkikh 2015, and others). Nearly all is of liquid drops, whose works were divided by 0.78, the median ratio of the liquids' measured tensions to the calculated surface energies. On 46 pairs, changes were 0.73 J/m² off, against 0.84 for predicting none, but changes of substrate alone were no better than predicting none, and Fe, Co and Ni on silica came out about 1 J/m² too low. So the least change is supported only for a change of metal. A single contact angle, fitted to all pairs, does better, at 0.60. Pairs that reacted in the laboratory were left out, though some are allowed here, such as Ti on MgO. The angle was not scored, and the height and the barrier are unchecked. Three pairs that were found later, on Y₂O₃ and BaTiO₃, were missed by 0.4 to 0.6 J/m², and leave those figures nearly as they are. Only 16 of the listed crystals were compared, so the rest are unchecked, as are films of Sb, Bi and compounds.", "properties": {"work of adhesion": {"bar": "missed, with an error in a change of 0.73 J/m² where at most 0.45 was allowed, and 73% of signs right where 80% were needed", "least_change_taken_as_resolved": "0.8 J/m²"}}, "failed": {"a work of adhesion's change between two substrates": "an error in a change of 0.68 J/m², against a bar of 0.45 and 0.60 for predicting no change"}}, "known_limit": "The work to part is the strained film's, while the metal's surface energy is the unstrained one. The contact angle, the cap on the work of adhesion and any interface energy therefore mix the two, and may be biased where the strain changes the film's area by over 5%, as it does in this cell. The size of that bias wasn't calculated.", "work_of_adhesion_J_per_m2": 0.57, "work_to_part_J_per_m2": 0.57, "work_to_part_before_sides_relax_J_per_m2": 0.85, "work_to_part_by_PET_MAD_J_per_m2": 0.44, "contact_angle_degrees": 148, "metal_surface_energy_J_per_m2": 3.64, "ceramic_surface_energy_mean_of_both_faces_J_per_m2": 0.6, "first_layer_above_highest_ceramic_atom_angstrom": 2.24, "first_layer_to_nearest_ceramic_atom": {"Os–F": {"least_angstrom": 2.19, "mean_angstrom": 3.0}, "Os–Ca": {"least_angstrom": 3.39, "mean_angstrom": 3.69}}, "area_angstrom2": 88.9, "film_principal_strains": [0.0293, 0.0293], "angle_as_laid_between_film_shortest_in_plane_bond_and_face_shortest_repeat_degrees": 5.2, "k_mesh": [3, 3, 1], "electron_barrier_with_HSE06_edges_eV": 3.98, "ceramic_HSE06_gap_on_its_mesh_eV": 9.53, "barrier_range_over_the_middle_atoms_eV": 0.35, "barrier_definition": "The bulk's HSE06 conduction edge, lined up on the electrostatic potential at the slab's middle atoms, less the slab's r²SCAN+rVV10 Fermi level. The range is the span of those atoms' line-ups. That span is between single sites of a thin, relaxed slab, and isn't the mean's error. In 101 test designs the innermost atoms alone moved the mean by at most about 0.25 eV.", "bulk_HSE06_and_r2SCAN_edges_seconds_on_16_CPUs": 4, "structure_relaxed_by_PET_MAD": {"cell_angstrom": [[-9.574, 3.317, 0.0], [-7.66, -6.633, 0.0], [0.0, 0.0, 27.844]], "elements": ["F", "F", "F", "F", "F", "F", "F", "Ca", "Ca", "Ca", "Ca", "Ca", "Ca", "Ca", "F", "F", "F", "F", "F", "F", "F", "F", "F", "F", "F", "F", "F", "F", "Ca", "Ca", "Ca", "Ca", "Ca", "Ca", "Ca", "F", "F", "F", "F", "F", "F", "F", "F", "F", "F", "F", "F", "F", "F", "Ca", "Ca", "Ca", "Ca", "Ca", "Ca", "Ca", "F", "F", "F", "F", "F", "F", "F", "Os", "Os", "Os", "Os", "Os", "Os", "Os", "Os", "Os", "Os", "Os", "Os", "Os", "Os", "Os", "Os", "Os", "Os", "Os", "Os", "Os", "Os", "Os", "Os", "Os", "Os", "Os", "Os", "Os", "Os", "Os", "Os", "Os", "Os", "Os", "Os", "Os", "Os", "Os", "Os", "Os", "Os", "Os", "Os", "Os", "Os", "Os", "Os", "Os", "Os", "Os", "Os"], "positions_angstrom": [[-9.57, -1.105, 5.5], [-7.655, 2.212, 5.5], [-5.74, -1.105, 5.5], [-11.485, -4.422, 5.5], [-1.91, -1.105, 5.5], [-7.655, -4.422, 5.5], [-13.4, -1.105, 5.5], [-11.488, -2.213, 6.313], [-9.573, 1.104, 6.313], [-7.658, -2.213, 6.313], [-5.743, 1.104, 6.313], [-3.828, -2.213, 6.313], [-9.573, -5.53, 6.313], [-15.318, -2.213, 6.313], [-13.402, -3.317, 7.116], [-11.487, -0.0, 7.116], [-9.572, -3.317, 7.116], [-7.657, -0.0, 7.116], [-5.742, -3.317, 7.116], [-3.827, -0.0, 7.116], [-17.232, -3.317, 7.116], [-11.489, -2.211, 8.659], [-9.574, 1.105, 8.659], [-7.659, -2.211, 8.659], [-5.744, 1.105, 8.659], [-3.829, -2.211, 8.659], [-9.574, -5.528, 8.659], [-15.319, -2.211, 8.659], [-13.404, -3.317, 9.454], [-11.489, 0.0, 9.454], [-9.574, -3.317, 9.454], [-7.66, 0.0, 9.454], [-5.745, -3.317, 9.454], [-3.83, 0.0, 9.454], [0.0, 0.0, 9.454], [-9.566, -1.117, 10.29], [-7.622, 2.237, 10.309], [-5.777, -1.084, 10.309], [-11.485, -4.462, 10.309], [-1.904, -1.091, 10.287], [-7.662, -4.414, 10.339], [-13.418, -1.1, 10.295], [-13.295, -3.27, 11.894], [-11.485, 0.01, 11.804], [-9.667, -3.303, 11.9], [-7.734, 0.064, 11.881], [-5.696, -3.237, 11.898], [-3.84, -0.097, 11.883], [-9.536, 3.249, 11.88], [-9.596, -1.102, 12.607], [-7.598, 2.26, 12.63], [-5.813, -1.067, 12.634], [-11.479, -4.505, 12.63], [-1.886, -1.116, 12.602], [-7.658, -4.418, 12.629], [-13.398, -1.068, 12.612], [-11.515, -1.936, 13.673], [-9.708, 0.997, 13.643], [-7.73, -2.186, 13.342], [-5.746, 1.107, 13.319], [-3.606, -2.263, 13.657], [-9.546, -5.589, 13.336], [-15.278, -2.164, 13.317], [-13.219, -3.836, 15.993], [-15.993, -3.551, 15.997], [-17.569, -5.834, 15.886], [-19.245, -8.232, 15.895], [-18.778, -3.268, 15.968], [-20.485, -5.593, 15.891], [-22.093, -7.916, 15.986], [-21.599, -3.049, 15.989], [-23.24, -5.372, 16.006], [-24.837, -7.655, 16.035], [-24.383, -2.82, 15.987], [-25.982, -5.146, 15.973], [-19.958, -0.78, 15.999], [-20.702, -8.837, 18.013], [-15.847, -1.963, 18.073], [-17.483, -4.266, 18.011], [-19.092, -6.55, 17.947], [-18.66, -1.708, 18.068], [-20.267, -4.013, 18.006], [-21.874, -6.296, 18.022], [-21.451, -1.445, 18.046], [-23.067, -3.742, 18.048], [-24.693, -6.029, 18.072], [-14.676, -4.513, 18.046], [-16.308, -6.801, 18.006], [-27.494, -5.769, 18.015], [-13.203, -3.828, 20.189], [-16.002, -3.573, 20.189], [-17.622, -5.869, 20.189], [-19.242, -8.165, 20.189], [-18.8, -3.317, 20.189], [-20.421, -5.614, 20.189], [-22.041, -7.91, 20.189], [-21.599, -3.062, 20.189], [-23.22, -5.358, 20.189], [-24.84, -7.655, 20.189], [-24.398, -2.807, 20.189], [-26.018, -5.103, 20.189], [-19.979, -0.766, 20.189], [-20.715, -8.845, 22.344], [-15.854, -1.957, 22.344], [-17.475, -4.253, 22.344], [-19.095, -6.549, 22.344], [-18.653, -1.702, 22.344], [-20.274, -3.998, 22.344], [-21.894, -6.294, 22.344], [-21.452, -1.446, 22.344], [-23.072, -3.743, 22.344], [-24.692, -6.039, 22.344], [-14.676, -4.508, 22.344], [-16.296, -6.804, 22.344], [-27.491, -5.784, 22.344]]}, "structure_relaxed_by_DFT": {"cell_angstrom": [[-9.574, 3.317, 0.0], [-7.66, -6.633, 0.0], [0.0, 0.0, 27.844]], "elements": ["F", "F", "F", "F", "F", "F", "F", "Ca", "Ca", "Ca", "Ca", "Ca", "Ca", "Ca", "F", "F", "F", "F", "F", "F", "F", "F", "F", "F", "F", "F", "F", "F", "Ca", "Ca", "Ca", "Ca", "Ca", "Ca", "Ca", "F", "F", "F", "F", "F", "F", "F", "F", "F", "F", "F", "F", "F", "F", "Ca", "Ca", "Ca", "Ca", "Ca", "Ca", "Ca", "F", "F", "F", "F", "F", "F", "F", "Os", "Os", "Os", "Os", "Os", "Os", "Os", "Os", "Os", "Os", "Os", "Os", "Os", "Os", "Os", "Os", "Os", "Os", "Os", "Os", "Os", "Os", "Os", "Os", "Os", "Os", "Os", "Os", "Os", "Os", "Os", "Os", "Os", "Os", "Os", "Os", "Os", "Os", "Os", "Os", "Os", "Os", "Os", "Os", "Os", "Os", "Os", "Os", "Os", "Os", "Os", "Os"], "positions_angstrom": [[-9.57, -1.105, 5.5], [-7.655, 2.212, 5.5], [-5.74, -1.105, 5.5], [-11.485, -4.422, 5.5], [-1.91, -1.105, 5.5], [-7.655, -4.422, 5.5], [-13.4, -1.105, 5.5], [-11.488, -2.213, 6.313], [-9.573, 1.104, 6.313], [-7.658, -2.213, 6.313], [-5.743, 1.104, 6.313], [-3.828, -2.213, 6.313], [-9.573, -5.53, 6.313], [-15.318, -2.213, 6.313], [-13.402, -3.317, 7.116], [-11.487, -0.0, 7.116], [-9.572, -3.317, 7.116], [-7.657, -0.0, 7.116], [-5.742, -3.317, 7.116], [-3.827, -0.0, 7.116], [-17.232, -3.317, 7.116], [-11.489, -2.211, 8.659], [-9.574, 1.105, 8.659], [-7.659, -2.211, 8.659], [-5.744, 1.105, 8.659], [-3.829, -2.211, 8.659], [-9.574, -5.528, 8.659], [-15.319, -2.211, 8.659], [-13.404, -3.317, 9.454], [-11.489, 0.0, 9.454], [-9.574, -3.317, 9.454], [-7.66, 0.0, 9.454], [-5.745, -3.317, 9.454], [-3.83, 0.0, 9.454], [0.0, 0.0, 9.454], [-9.57, -1.12, 10.225], [-7.599, 2.246, 10.252], [-5.8, -1.072, 10.248], [-11.488, -4.493, 10.248], [-1.909, -1.095, 10.221], [-7.662, -4.417, 10.309], [-13.417, -1.105, 10.228], [-13.219, -3.239, 11.837], [-11.486, 0.007, 11.726], [-9.74, -3.279, 11.824], [-7.802, 0.103, 11.815], [-5.631, -3.197, 11.816], [-3.845, -0.181, 11.827], [-9.537, 3.172, 11.8], [-9.612, -1.103, 12.56], [-7.578, 2.283, 12.58], [-5.86, -1.065, 12.579], [-11.469, -4.561, 12.577], [-1.878, -1.137, 12.557], [-7.661, -4.421, 12.607], [-13.393, -1.063, 12.564], [-11.522, -1.781, 13.715], [-9.807, 0.932, 13.67], [-7.736, -2.205, 13.127], [-5.752, 1.101, 13.12], [-3.481, -2.332, 13.696], [-9.535, -5.601, 13.153], [-15.289, -2.158, 13.102], [-13.225, -3.861, 15.961], [-15.99, -3.561, 15.972], [-17.583, -5.846, 15.893], [-19.247, -8.23, 15.901], [-18.787, -3.257, 15.954], [-20.486, -5.609, 15.897], [-22.118, -7.93, 15.966], [-21.623, -3.044, 15.96], [-23.252, -5.364, 15.977], [-24.844, -7.664, 15.998], [-24.377, -2.819, 15.959], [-25.976, -5.162, 15.959], [-19.979, -0.8, 15.974], [-20.713, -8.849, 17.983], [-15.856, -1.968, 18.02], [-17.486, -4.27, 17.982], [-19.102, -6.557, 17.941], [-18.666, -1.715, 18.018], [-20.281, -4.018, 17.977], [-21.892, -6.3, 17.991], [-21.461, -1.458, 18.011], [-23.08, -3.748, 18.012], [-24.702, -6.041, 18.02], [-14.681, -4.517, 18.01], [-16.314, -6.807, 17.978], [-27.503, -5.787, 17.987], [-13.21, -3.836, 20.099], [-16.009, -3.581, 20.099], [-17.629, -5.877, 20.099], [-19.25, -8.174, 20.099], [-18.808, -3.326, 20.099], [-20.428, -5.622, 20.099], [-22.048, -7.918, 20.099], [-21.606, -3.071, 20.099], [-23.227, -5.367, 20.099], [-24.847, -7.663, 20.099], [-24.405, -2.816, 20.099], [-26.025, -5.112, 20.099], [-19.986, -0.775, 20.099], [-20.723, -8.854, 22.255], [-15.862, -1.965, 22.255], [-17.482, -4.262, 22.255], [-19.102, -6.558, 22.255], [-18.66, -1.71, 22.255], [-20.281, -4.006, 22.255], [-21.901, -6.303, 22.255], [-21.459, -1.455, 22.255], [-23.079, -3.751, 22.255], [-24.7, -6.048, 22.255], [-14.683, -4.517, 22.255], [-16.304, -6.813, 22.255], [-27.498, -5.792, 22.255]]}, "notes_on_the_results": {"warnings": ["The ceramic's highest atom, from which the height is taken, is one F that stands 0.33 Å higher than the top of the bare face. It needn't have risen alone."]}, "run_times": ["search of a film's placings with PET-MAD (115 atoms): 120 s on 16 vCPUs (AMD EPYC).", "r²SCAN+rVV10 relaxation of a slab, 5 runs (52 to 115 atoms): 44 to 510 s each on 16 vCPUs (AMD EPYC).", "r²SCAN+rVV10 levels of a slab (115 atoms): 77 s on 16 vCPUs (AMD EPYC)."]}